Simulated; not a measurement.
{"formula": "LaBiF6", "space_group": "Amm2", "property": "infrared spectrum", "method": {"name": "r²SCAN, from the harmonic vibrations at Γ and the Born charges", "program": "dft", "known_error": "In our tests of r²SCAN on 200 measured infrared and Raman lines of 41 crystals, half of the frequencies were within 1.6% and nine in ten within 7%, soft ones worst, but no intensity was compared with a measurement."}, "notes": ["By symmetry, the optical modes are 2A2, seen in Raman spectra alone; and 7A1 + 7B1 + 5B2, seen in both Raman and infrared spectra.", "Only a few kinds of bond are examined in naming a mode's motion, so it may also stretch others.", "The lines are at their harmonic, transverse frequencies, and a negative one is imaginary. Stability away from Γ wasn't calculated. Intensities are areas, averaged over directions and for a mole of the formula as it's written. A relative one has the largest as 100, and is null where symmetry forbids the line. Brackets give the direction of the field that is absorbed. Only the main shares of the kinetic energy are given.", "r²SCAN can greatly overstate the polar distortion of a salt of Pb or Bi, and the frequencies and the static permittivity may then be well off.", "The values leave out spin–orbit coupling.", "The remaining notes are on the crystal's structure and ground state.", "Without spin–orbit coupling, the gap in r²SCAN of a compound of Pb, Bi or Po can be far wider than the real one, as it is in PbTe and Bi₂Te₃.", "With spin–orbit coupling a gap in r²SCAN is usually too narrow, so it needn't be nearer the real one than the gap without."], "caution": "Some of these results are doubtful; see the notes after them.", "values": {"infrared_active_lines": 19, "strongest_line_cm-1": null, "as_calculated_for_the_unstable_structure": {"strongest_line_cm-1": 179, "its_intensity_km_per_mol": 569, "total_intensity_km_per_mol": 3015, "highest_polar_longitudinal_frequency_cm-1": 460, "lines": [{"frequency_cm-1": -27, "symmetry": "B2 (∥ b)", "relative_intensity": 61, "raman_active": true, "kinetic_energy": "Bi 53%, F 29%, La 17%", "motion": "stretches Bi–F"}, {"frequency_cm-1": 53, "symmetry": "A1 (∥ c)", "relative_intensity": 0, "raman_active": true, "kinetic_energy": "La 53%, Bi 39%"}, {"frequency_cm-1": 93, "symmetry": "B1 (∥ a)", "relative_intensity": 71, "raman_active": true, "kinetic_energy": "F 71%, Bi 27%", "motion": "stretches Bi–F"}, {"frequency_cm-1": 125, "symmetry": "B2 (∥ b)", "relative_intensity": 88, "raman_active": true, "kinetic_energy": "F 59%, La 40%", "motion": "stretches Bi–F"}, {"frequency_cm-1": 152, "symmetry": "B1 (∥ a)", "relative_intensity": 44, "raman_active": true, "kinetic_energy": "F 77%, La 23%"}, {"frequency_cm-1": 168, "symmetry": "B1 (∥ a)", "relative_intensity": 9, "raman_active": true, "kinetic_energy": "F 94%"}, {"frequency_cm-1": 179, "symmetry": "A1 (∥ c)", "relative_intensity": 100, "raman_active": true, "kinetic_energy": "F 78%", "motion": "stretches Bi–F"}, {"frequency_cm-1": 194, "symmetry": "B1 (∥ a)", "relative_intensity": 39, "raman_active": true, "kinetic_energy": "F 81%, La 17%"}, {"frequency_cm-1": 200, "symmetry": "A2", "relative_intensity": null, "raman_active": true, "kinetic_energy": "F 100%", "motion": "stretches Bi–F"}, {"frequency_cm-1": 212, "symmetry": "B1 (∥ a)", "relative_intensity": 5, "raman_active": true, "kinetic_energy": "F 83%"}, {"frequency_cm-1": 224, "symmetry": "A1 (∥ c)", "relative_intensity": 0, "raman_active": true, "kinetic_energy": "F 93%"}, {"frequency_cm-1": 248, "symmetry": "B2 (∥ b)", "relative_intensity": 33, "raman_active": true, "kinetic_energy": "F 89%"}, {"frequency_cm-1": 266, "symmetry": "B1 (∥ a)", "relative_intensity": 12, "raman_active": true, "kinetic_energy": "F 92%", "motion": "stretches Bi–F"}, {"frequency_cm-1": 279, "symmetry": "B1 (∥ a)", "relative_intensity": 8, "raman_active": true, "kinetic_energy": "F 77%, La 17%"}, {"frequency_cm-1": 287, "symmetry": "B2 (∥ b)", "relative_intensity": 5, "raman_active": true, "kinetic_energy": "F 98%", "motion": "stretches Bi–F"}, {"frequency_cm-1": 317, "symmetry": "B2 (∥ b)", "relative_intensity": 0, "raman_active": true, "kinetic_energy": "F 100%"}, {"frequency_cm-1": 320, "symmetry": "A2", "relative_intensity": null, "raman_active": true, "kinetic_energy": "F 100%", "motion": "stretches Bi–F"}, {"frequency_cm-1": 327, "symmetry": "A1 (∥ c)", "relative_intensity": 40, "raman_active": true, "kinetic_energy": "F 99%", "motion": "stretches Bi–F"}, {"frequency_cm-1": 359, "symmetry": "A1 (∥ c)", "relative_intensity": 15, "raman_active": true, "kinetic_energy": "F 97%"}, {"frequency_cm-1": 366, "symmetry": "A1 (∥ c)", "relative_intensity": 0, "raman_active": true, "kinetic_energy": "F 100%", "motion": "stretches Bi–F"}, {"frequency_cm-1": 438, "symmetry": "A1 (∥ c)", "relative_intensity": 0, "raman_active": true, "kinetic_energy": "F 100%", "motion": "stretches Bi–F"}]}}, "structure": {"cell": {"a": 7.31, "b": 3.891, "c": 7.818}, "sites": [["La", "2a", 0, 0, 0], ["Bi", "2b", 0.5, 0, 0.4684], ["F", "2a", 0, 0, 0.6919], ["F", "2b", 0.5, 0, 0.752], ["F", "4c", 0.1796, 0, 0.3885], ["F", "4c", 0.3282, 0, 0.0594]], "relaxed_in": "r²SCAN", "starting_structure": "a calculated one, made by putting other elements into a structure from the Materials Project or the Crystallography Open Database and relaxing it with the learned potential PET-OMat"}, "ground_state": {"method": "r²SCAN", "program": "dft", "energy_above_hull_meV_per_atom": 22, "magnetic_order": "none"}, "notes_on_the_results": {"notes": ["The second strongest line, at 125 cm⁻¹, is 88% as strong as the strongest, so a small error could make them change places. No line or strength counts as a value, since the structure is unstable.", "The Born charges, as means over directions and each element's atoms, are 4.24 for La, 4.63 for Bi and −1.48 for F. A line's dipole needn't follow from the mean Born charges, since their principal values run from −2.65 to −0.49 for F.", "An imaginary frequency means that in r²SCAN the crystal would distort along that vibration. Moving the atoms along the vibration at 27i cm⁻¹ would lower the space group to Pm."]}, "run_times": {"this_property": ["r²SCAN DFPT Γ-point phonons, permittivity and Born charges with their ground state (8 atoms, 108 k-points, further k-points of its own for the field's response): 18 s on 16 vCPUs (AMD EPYC)."]}}